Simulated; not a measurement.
{"formula": "PtSnSb", "space_group": "P2/m", "property": "orbital make-up of the electronic states", "method": {"name": "r²SCAN, with Löwdin's projections of the states", "program": "our DFT code", "known_error": "In our tests on 61 crystals, our DFT code and VASP agreed within 0.05 eV on a centre and 1 point on a share nine times in ten, but another choice of orbitals often changes a share by 10 to 60% of itself, and typically moves a centre by 0.1 eV, or by 0.3 for an early metal's d and 0.7 for a metal's p."}, "notes": ["Our DFT code projects the states on free atoms' orbitals, made orthogonal by Löwdin's method, and our own script averages over energy, so counts and shares are approximate.", "A shell's centre is the mean energy of the middle 80% of its filled states, over all its element's atoms, and its marks are the means around their 10% and 90% points. Its count includes its share of the bonds, so a formally empty shell has one too.", "Energies are from the Fermi level, and states are counted down to −12 eV, or −17 for Sn 5s, Sn 5p, Sb 5s and Sb 5p. A shell may have gaps between its marks, so its centre is a mean and needn't be a level. Weight in a distant band can pull a mark far out, and the centre too.", "Densities of states are of both spins, and are converged to about 5%, except beside narrow peaks and in dips. Those at the Fermi level are averaged over about 0.1 eV, so beside a steep edge they take in its tail.", "The rest of the states lies in shells that aren't named, such as most elements' outer s, or in no orbital, as between the atoms. Most metals' empty p shells aren't projected on, so their neighbours' counts and shares take in part of that weight.", "These states are calculated without spin–orbit coupling, which would split Pt 5d, Sb 5p and Sn 5p."], "values": {"filled_shells": {"Pt 5d": {"electrons_per_atom": 9.0, "centre_eV": -3.8, "lower_mark_eV": -5.6, "upper_mark_eV": -2.3}, "Sn 5s": {"electrons_per_atom": 1.6, "centre_eV": -7.02, "lower_mark_eV": -9.1, "upper_mark_eV": -2.2}, "Sn 5p": {"electrons_per_atom": 2.5, "centre_eV": -2.91, "lower_mark_eV": -7.2, "upper_mark_eV": -0.3}, "Sb 5s": {"electrons_per_atom": 1.7, "centre_eV": -9.5, "lower_mark_eV": -11.5, "upper_mark_eV": -3.9}, "Sb 5p": {"electrons_per_atom": 3.2, "centre_eV": -3.39, "lower_mark_eV": -6.9, "upper_mark_eV": -0.8}}, "states_at_the_fermi_level_per_eV_per_atom": 0.46, "mean_states_per_eV_per_atom_in_ranges_from_the_fermi_level": {"−1.5 to 0 eV": 0.49, "−0.3 to 0 eV": 0.49, "0 to 0.3 eV": 0.36, "0 to 1.5 eV": 0.27}, "shares_at_the_fermi_level_percent": {"Sn 5p": 53, "Sb 5p": 25, "Pt 5d": 10, "Sn 5s": 3, "Sb 5s": 3, "the rest": 7}, "states_at_the_fermi_level_per_eV_per_atom_of_its_element": {"Pt 5d": 0.14, "Sn 5s": 0.039, "Sn 5p": 0.72, "Sb 5s": 0.035, "Sb 5p": 0.35}}, "structure": {"cell": {"a": 5.43, "b": 3.938, "c": 6.654, "beta": 91.63}, "sites": [["Pt", "1a", 0, 0, 0], ["Pt", "1h", 0.5, 0.5, 0.5], ["Sn", "2m", 0.2091, 0, 0.6381], ["Sb", "2n", 0.2947, 0.5, 0.1335]], "relaxed_in": "r²SCAN", "starting_structure": "a calculated one from the Materials Project"}, "ground_state": {"method": "r²SCAN", "program": "our DFT code", "energy_above_hull_meV_per_atom": 22, "magnetic_order": "none"}, "notes_on_the_results": {"notes": ["Within 1.5 eV of the Fermi level the density of states, per eV and atom and averaged over about 0.1 eV, is highest (0.70) at the lower end of that range. Within 1.5 eV of the Fermi level it is lowest (0.19) at +0.70 eV.", "The remaining notes are on the crystal's structure and ground state.", "The crystal lies 22 meV per atom above another structure of this formula, one from Alexandria in space group P2_1/c."]}, "run_times": {"this_property": ["Our DFT code, r²SCAN single point with density of states (6 atoms, 378 k-points, 2,040-point k-mesh for the density of states): 22 s on 16 vCPUs (AMD EPYC)."]}}